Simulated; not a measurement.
{"formula": "ZrTiMoCu", "space_group": "F-43m", "property": "optical response and colour of a metal", "method": {"name": "r²SCAN", "program": "dft", "known_error": "In our tests on 21 metals, its reflectance near 633 nm missed the measured one by 4 percentage points in the median, but by 19 to 28 in copper, TiN and AuAl₂, and in an earlier test by 38 in VN."}, "notes": ["The spectrum is that of independent particles, without local fields or spin–orbit coupling. The free electrons' damping isn't calculated, but taken as 0.1 eV. The transitions between bands are smeared by 0.1 eV, and their lifetimes, which would smooth peaks and dips, are left out.", "A reflectance is a flat surface's at normal incidence, and the colour is that of its mirror reflection in daylight. They and ε are means over polarisations. The film is free-standing and has that mean ε, and the sunlight is AM1.5G. The sphere is far smaller than the wavelength, and a value for a range is a mean over photon energy. The dip is the lowest clear local minimum from 390 to 750 nm, and its place is only rough.", "r²SCAN puts the filled d bands of Cu too high, so any transitions from them begin too low, in a true metal by some tenths of an eV.", "The lowest plasmon is taken as the first energy at which ε₁ rises through zero with an ε₂ under 2, or under 5 if that zero is sharp. The strongest peak of energy loss can lie far higher. Over 8 eV ε₁ often grazes zero, so the plasmon can be many eV wide, and another zero could have counted. Its energy hasn't been tested against measurement."], "structure": {"cell": {"a": 6.403}, "sites": [["Zr", "4a", 0, 0, 0], ["Ti", "4b", 0.5, 0.5, 0.5], ["Mo", "4c", 0.25, 0.25, 0.25], ["Cu", "4d", 0.75, 0.75, 0.75]], "relaxed_in": "r²SCAN", "starting_structure": "a calculated one from the Alexandria database"}, "values": {"unscreened_plasma_energy_of_free_electrons_eV": 4.44, "lowest_plasmon_eV": 14.53, "interband_onset_eV": null, "reflectance_percent": {"450 nm": 55, "550 nm": 56, "633 nm": 61, "650 nm": 62}, "permittivity_at_633_nm": {"ε1": -4.5, "ε2": 26}, "dip_in_reflectance": {"wavelength_nm": 520, "reflectance_percent": 52}, "interband_ε2": {"0.5 eV": 55, "0.75 eV": 73, "1 eV": 57, "1.25 eV": 50, "1.5 eV": 35, "2 eV": 26, "3 eV": 20, "5 eV": 9.9}, "plasmonic_quality_−ε1/ε2_at_633_nm": 0.18, "colour_CIELAB": {"L*": 80, "a*": 5, "b*": 2, "C*": 6}, "sunlight_absorbed_by_an_opaque_piece_percent": 37, "daylight_through_a_10_nm_film_percent": 21, "absorption_of_a_small_sphere_in_water_um2_per_um3": {"400 to 700 nm": 12, "700 to 1350 nm": 3.5}, "mean_interband_ε2_from_800_to_2500_nm": 55}, "ground_state": {"method": "r²SCAN", "program": "dft", "energy_above_hull_meV_per_atom": 92, "magnetic_order": "none"}, "notes_on_the_results": {"notes": ["The mean ε₁ first rises through zero at 0.51 eV, but with an ε₂ of 71 that is too damped to count as a plasmon. The lowest zero that is sharp, or has little loss, is the plasmon at 14.53 eV.", "Up to 8 eV, the mean ε₂ of the transitions between bands has local peaks of 74 at 0.7 eV, 23 at 3.4 eV and 11 at 5.2 eV. It is already over 1 at 0.3 eV, the lowest energy that is looked at, so no onset is given. A clear window, in which it stays under 1 just above the plasmon, is looked for only where the plasmon lies under 5 eV.", "Between 0.5 and 5 eV, a small sphere of it in water absorbs with its most prominent peak at 4.80 eV, where its cross-section for each volume is 61 μm² per μm³ and ε is −3.3 + 8.5i. The sphere's plasmon needs ε₁ near −3.5 and a small ε₂."]}, "run_times": {"this_property": ["r²SCAN single point with independent-particle optics (4 atoms, 1,024 k-points, 66 bands, k·p interpolation between the k-points): 33 s on 4 vCPUs (AMD EPYC)."]}}